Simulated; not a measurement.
{"formula": "SrPd3Sn2", "space_group": "P6/mmm", "property": "optical response and colour of a metal", "method": {"name": "r²SCAN", "program": "dft", "known_error": "In our tests on 21 metals, its reflectance near 633 nm missed the measured one by 4 percentage points in the median, but by 19 to 28 in copper, TiN and AuAl₂, and in an earlier test by 38 in VN."}, "notes": ["The spectrum is that of independent particles, without local fields or spin–orbit coupling. The free electrons' damping isn't calculated, but taken as 0.1 eV. The transitions between bands are smeared by 0.1 eV, and their lifetimes, which would smooth peaks and dips, are left out.", "A reflectance is a flat surface's at normal incidence, and the colour is that of its mirror reflection in daylight. They and ε are means over polarisations. The film is free-standing and has that mean ε, and the sunlight is AM1.5G. The sphere is far smaller than the wavelength, and a value for a range is a mean over photon energy. The dip is the lowest clear local minimum from 390 to 750 nm, and its place is only rough.", "The lowest plasmon is taken as the first energy at which ε₁ rises through zero with an ε₂ under 2, or under 5 if that zero is sharp. The strongest peak of energy loss can lie far higher. Over 8 eV ε₁ often grazes zero, so the plasmon can be many eV wide, and another zero could have counted. Its energy hasn't been tested against measurement."], "values": {"unscreened_plasma_energy_of_free_electrons_eV": 4.86, "least_unscreened_plasma_energy_over_polarisations_eV": 3.65, "polarisation_of_plasmon_and_onset": "along c", "lowest_plasmon_eV": 12.92, "interband_onset_eV": null, "reflectance_percent": {"450 nm": 49, "550 nm": 44, "633 nm": 55, "650 nm": 54}, "permittivity_at_633_nm": {"ε1": -4.8, "ε2": 13}, "dip_in_reflectance": {"wavelength_nm": 540, "reflectance_percent": 44}, "interband_ε2": {"0.5 eV": 58, "0.75 eV": 38, "1 eV": 18, "1.25 eV": 14, "1.5 eV": 14, "2 eV": 12, "3 eV": 7.3, "5 eV": 6.2}, "plasmonic_quality_−ε1/ε2_at_633_nm": 0.36, "colour_CIELAB": {"L*": 75, "a*": 6, "b*": 0, "C*": 6}, "sunlight_absorbed_by_an_opaque_piece_percent": 42, "daylight_through_a_10_nm_film_percent": 40, "width_of_hyperbolic_range_eV": 0.0, "absorption_of_a_small_sphere_in_water_um2_per_um3": {"400 to 700 nm": 23, "700 to 1350 nm": 8.7}, "mean_interband_ε2_from_800_to_2500_nm": 26}, "structure": {"cell": {"a": 5.984, "c": 4.169}, "sites": [["Sr", "1a", 0, 0, 0], ["Pd", "3g", 0.5, 0, 0.5], ["Sn", "2c", "1/3", "2/3", 0]], "relaxed_in": "r²SCAN", "starting_structure": "a calculated one from the Alexandria database"}, "ground_state": {"method": "r²SCAN", "program": "dft", "energy_above_hull_meV_per_atom": 41, "magnetic_order": "none"}, "notes_on_the_results": {"notes": ["The free electrons' plasma energy is 4.86 eV (3.6 across c and 6.7 along c). The plasmon is given for light polarised along c, where the crystal conducts best. That polarisation's ε₁ first rises through zero at 4.55 eV, but with an ε₂ of 5.2 that is too damped to count as a plasmon. The lowest zero that is sharp, or has little loss, is the plasmon at 12.92 eV.", "Up to 8 eV, the mean ε₂ of the transitions between bands has a local peak of 59 at 0.5 eV. For light polarised along c, the ε₂ of the transitions between bands is already over 1 at 0.3 eV, the lowest energy that is looked at, so no onset is given. A clear window, in which it stays under 1 just above the plasmon, is looked for only where the plasmon lies under 5 eV.", "At 633 nm, by axis, ε is 0.23 + 13i across c and −15 + 14i along c. Depending on the polarisation, it reflects 46% across c and 73% along c, a contrast of 27 points.", "Between 0.5 and 5 eV, a small sphere of it in water absorbs with its most prominent peak at 3.47 eV, where its cross-section for each volume is 52 μm² per μm³ and ε is −2.6 + 4.5i for the polarisation that absorbs most. The sphere's plasmon needs ε₁ near −3.5 and a small ε₂.", "From 2.17 eV to 4.54 eV, ε₁ is negative for one polarisation and positive for another, and that is the widest of several such stretches. But to count as hyperbolic it has to be larger in size than ε₂ in both, and no such range is 0.05 eV wide. Within that stretch it comes nearest at 2.36 eV, where ε is 2.8 + 8.9i across c and −9.9 + 12i along c."]}, "run_times": {"this_property": ["r²SCAN single point with independent-particle optics (6 atoms, 704 k-points, 106 bands, k·p interpolation between the k-points): 69 s on 4 vCPUs (AMD EPYC)."]}}